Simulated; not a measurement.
{"formula": "Cu6NbVTe8", "space_group": "P-42m", "property": "point defect", "of": {"defect": "Te vacancy", "site": ["Te", "4n", 0.252, 0.252, 0.3745]}, "method": {"name": "HSE06 supercell at one k-point, with the atoms held where r²SCAN+rVV10 left them after a search in PBEsol, and corrected for its size", "program": "VASP 6.6.1, with our DFT code for the band gap and the permittivities, and pydefect 0.10.1 for the correction", "known_error": "Seven anion vacancies' levels were 0.5 eV from measured ones on average."}, "notes": ["The remaining notes are on the crystal's structure and ground state.", "r²SCAN+rVV10 puts Cu's and Ag's filled d levels too high, so such a compound's gap is typically 0.6 to 1.1 eV too narrow, and can close."], "caution": "Some of these results are doubtful; see the notes after them.", "values": {"host_band_gap_eV": 1.35, "stable_charges": [1, 0], "further_charges_may_be_stable": true, "transition_levels": [{"charges": "+1/0", "above_valence_band_eV": 0.82, "below_conduction_band_eV": 0.53}]}, "structure": {"cell": {"a": 5.877, "c": 11.739}, "sites": [["Cu", "2e", 0.5, 0, 0], ["Cu", "2f", 0.5, 0, 0.5], ["Cu", "2g", 0, 0, 0.2506], ["Nb", "1a", 0, 0, 0], ["V", "1c", 0, 0, 0.5], ["Te", "4n", 0.252, 0.252, 0.3745], ["Te", "4n", 0.2606, 0.2606, 0.8691]], "relaxed_in": "r²SCAN+rVV10", "starting_structure": "a guess, made by putting other elements into another crystal's structure, and relaxing or resizing it with learned potentials"}, "ground_state": {"method": "r²SCAN+rVV10", "program": "our DFT code", "energy_above_hull_meV_per_atom": 0, "magnetic_order": "none"}, "notes_on_the_results": {"notes": ["Charges from +2 to 0 were calculated, in a supercell of 64 atoms whose images lie 11.8 Å apart. There, at one mean-value k-point, away from Γ, VASP relaxed eight defect structures with PBEsol, and then, with r²SCAN+rVV10, the best at each charge that the defect held. A relaxation stops, often at its first step in the second functional, once it is predicted to gain under 4 meV more in the first or 8 meV in the second, and that gain is counted. One that runs out of steps may have up to 50 meV left. The size correction (after Kumagai and Oba) uses a static permittivity of 10.5 to 10.6 by axis. Of two sites it is on the one that is lowest at a charge of +2, by 0.17 eV in PBEsol. Its other charges were started only there, and on another site its levels may differ.", "VASP then ran HSE06 on two of the defect's structures and on the perfect cell, with the atoms held. Those are the states that were stable in r²SCAN or might become so, and the hybrid hasn't tested any other charge. The valence-band top is the perfect cell's highest level, moved by r²SCAN's step from its k-point to the true top, and the gap of 1.4 eV is HSE06's by our DFT code. These values leave out spin–orbit coupling, which narrows the ground state's gap by 0.08 eV.", "As the Fermi level rises through the gap, the defect's charge seems to go from +1 to 0. (+1/0) lies 0.82 eV above the valence-band top and 0.53 eV below the conduction-band bottom. No negative state was found to be stable in the gap.", "Counting from the valence-band top, the study from r²SCAN+rVV10's energies, in the same gap, has (+1/0) at 0.86 eV.", "At a charge of +1, with one unpaired electron and 64% of the atoms' spin on one V, its 3 nearest Cu (at first 2.55 Å away) move about 0.4 Å outwards, and its nearest V (at first 2.56 Å away) moves about 0.2 Å outwards. At a charge of 0, its 3 nearest Cu (at first 2.55 Å away) move about 0.1 Å inwards, and its nearest V (at first 2.56 Å away) moves about 0.2 Å outwards.", "No run was made at a negative charge, since the search stops where PBEsol shows no level of the defect's own for more electrons, so such a state isn't ruled out.", "The study in r²SCAN has these doubts, which the hybrid hasn't tested. A separate search, for the crystal's doping limits, found this defect lower, with a formation energy at the valence-band top of 4.25 eV at a charge of −1, though perhaps on another site. So a stable charge or a level may be missing or wrong here."]}, "run_times": {"this_property": ["Our DFT code, r²SCAN single point, 2 runs (16 atoms): 22 s (32 k-points) and 39 s (100 k-points) on 4 vCPUs (AMD EPYC).", "Our DFT code, r²SCAN single point with band energies (16 atoms, 64 k-points, bands at 59 k-points): 23 s on 16 vCPUs (AMD EPYC).", "Our DFT code, r²SCAN single point with band energies, 2 runs (16 atoms): 32 s (64 k-points, bands at 13 k-points) and 33 s (75 k-points, bands at 4 k-points) on 4 vCPUs (AMD EPYC).", "Our DFT code, HSE06 single point with band energies (16 atoms, 75 k-points, bands at 5 k-points): 3.9 min on 32 vCPUs (AMD EPYC).", "Our DFT code, r²SCAN DFPT Γ-point phonons, permittivity and Born charges with their ground state (16 atoms, 64 k-points, further k-points of its own for the field's response): 2.1 min on 16 vCPUs (AMD EPYC).", "pydefect, finite-size charge corrections, 9 runs: 2 to 4 s each on 4 vCPUs, summing to 24 s.", "Its runs, timed or not, include those on the perfect crystal, and the semilocal search for the defect's structures."]}}